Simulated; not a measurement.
{"formula": "Mg6IrZn12", "space_group": "R-3", "property": "electric field gradients and quadrupole couplings", "method": {"name": "r²SCAN", "program": "dft", "known_error": "These runs use's own PAW data, which differ from the ground state's."}, "notes": ["The gradients are for atoms at rest. Vzz is the tensor's principal value of largest size. A coupling is the size of eQVzz/h, for the isotope's tabulated quadrupole moment Q (Stone, IAEA, INDC(NDS)-0833, 2021). A site's number counts its element's sites in the structure's order.", "Spin–orbit coupling is left out, which can move the gradients at and beside Ir. In our tests it moved some heavy elements' by next to nothing, and Bi's in Bi₂Se₃ by over half."], "caution": "Some of these results are doubtful; see the notes after them.", "values": {"sites": {"Mg": {"Vzz_1e21_V_per_m2": -1.65, "asymmetry": 0.58, "isotope": "25Mg", "quadrupole_coupling_size_MHz": 7.94, "highest_NQR_line_MHz": 2.25}, "Ir": {"Vzz_1e21_V_per_m2": -9.03, "asymmetry": 0.0, "Vzz_axis": "along c", "isotope": "191Ir", "quadrupole_coupling_size_MHz": 178, "highest_NQR_line_MHz": 89.1}, "Zn1": {"Vzz_1e21_V_per_m2": -8.69, "asymmetry": 0.51, "isotope": "67Zn", "quadrupole_coupling_size_MHz": 25.6, "highest_NQR_line_MHz": 7.35}, "Zn2": {"Vzz_1e21_V_per_m2": -4.4, "asymmetry": 0.73, "isotope": "67Zn", "quadrupole_coupling_size_MHz": 13.0, "highest_NQR_line_MHz": 3.59}}}, "structure": {"cell": {"a": 9.908, "c": 10.979}, "sites": [["Mg", "18f", 0.0279, 0.4293, 0.7138], ["Ir", "3a", 0, 0, 0], ["Zn", "18f", 0.0495, 0.1776, 0.8114], ["Zn", "18f", 0.0531, 0.8692, 0.4037]], "relaxed_in": "r²SCAN", "starting_structure": "a calculated one from the Alexandria database"}, "ground_state": {"method": "r²SCAN", "program": "dft", "energy_above_hull_meV_per_atom": 91, "magnetic_order": "none"}, "notes_on_the_results": {"notes": ["At Ir, a coarser mesh of k-points changes the gradient by 6%.", "By Löwdin's projections in the DFT code, Ir's d orbitals hold 8.71 electrons, and dxy + dx²−y² − (dxz + dyz)/2 − dz² is +0.08, with z along the axis of Vzz. These counts move charge from anions to cations, so they compare only between sites with like neighbours, and to about 0.03 electron. A positive imbalance makes Vzz more positive, but uneven p orbitals, which aren't counted, often outweigh it.", "The gradient at Ir is less sure than the known error says.", "At Mg, Zn1 and Zn2, a coarser mesh of k-points may change the gradient by up to a quarter, or by 0.04 × 10²¹ V/m² where it is small."]}, "run_times": {"this_property": ["r²SCAN single point with electric field gradients (19 atoms, 648 k-points): 1.9 min on 4 vCPUs (Intel Xeon).", "r²SCAN single point with electric field gradients on a coarser k-mesh as a check (19 atoms, 275 k-points): 2.4 min on 4 vCPUs (Intel Xeon).", "r²SCAN single point (19 atoms, 275 k-points): 11 s on 16 vCPUs (AMD EPYC).", "Together these used 20 vCPU-minutes."]}}